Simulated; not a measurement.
{"formula": "Ba3Ti2NbO9", "space_group": "P-3m1", "property": "electric field gradients and quadrupole couplings", "method": {"name": "r²SCAN+U (U = 1.4 eV on Ti)", "program": "dft", "known_error": "In our tests on 74 crystals, none a known magnet or with a U, 83 quadrupole couplings lay typically 10% from the measured ones, but small ones can be far off, and in four salts with nearly degenerate d orbitals Fe's Mössbauer splittings were mostly 1.6 to 3 times too large."}, "notes": ["The gradients are for atoms at rest. Vzz is the tensor's principal value of largest size. A coupling is the size of eQVzz/h, for the isotope's tabulated quadrupole moment Q (Stone, IAEA, INDC(NDS)-0833, 2021). A site's number counts its element's sites in the structure's order.", "The gradients are those of the magnetic state, whose order, uneven filling of the orbitals or slight distortion can give a site a gradient or an asymmetry that the structure's symmetry forbids. Where it makes a site's atoms differ, the largest is given. An NQR line leaves out the hyperfine field of that order, which would split it.", "The remaining notes are on the crystal's structure and ground state.", "r²SCAN+U can choose the wrong magnetic order, or give one to a crystal that really has none."], "caution": "Some of these results are doubtful; see the notes after them.", "structure": {"cell": {"a": 5.707, "c": 6.994}, "sites": [["Ba", "1a", 0, 0, 0], ["Ba", "2d", "1/3", "2/3", 0.3311], ["Ti", "2d", "1/3", "2/3", 0.8412], ["Nb", "1b", 0, 0, 0.5], ["O", "3e", 0.5, 0, 0], ["O", "6i", 0.1666, 0.8334, 0.6668]], "relaxed_in": "r²SCAN+U (U = 1.4 eV on Ti)", "starting_structure": "a calculated one from the Alexandria database"}, "values": {"sites": {"Ba1": {"Vzz_1e21_V_per_m2": 0.95, "asymmetry": 0.0, "isotope": "137Ba", "quadrupole_coupling_size_MHz": 5.42, "highest_NQR_line_MHz": 2.71}, "Ba2": {"Vzz_1e21_V_per_m2": -0.39, "asymmetry": 0.0, "isotope": "137Ba", "quadrupole_coupling_size_MHz": 2.21, "highest_NQR_line_MHz": 1.1}, "Ti": {"Vzz_1e21_V_per_m2": null}, "Nb": {"Vzz_1e21_V_per_m2": -0.23, "asymmetry": 0.0, "Vzz_axis": "along c", "isotope": "93Nb", "quadrupole_coupling_size_MHz": 1.78, "highest_NQR_line_MHz": 0.297}, "O1": {"Vzz_1e21_V_per_m2": 2.23, "asymmetry": 0.01, "isotope": "17O", "quadrupole_coupling_size_MHz": 1.38, "highest_NQR_line_MHz": 0.414}, "O2": {"Vzz_1e21_V_per_m2": 1.79, "asymmetry": 0.01, "isotope": "17O", "quadrupole_coupling_size_MHz": 1.11, "highest_NQR_line_MHz": 0.332}}}, "ground_state": {"method": "r²SCAN+U", "program": "dft", "energy_above_hull_meV_per_atom": 0, "magnetic_order": "antiferromagnetic", "kind_of_order_is_decided_in_this_method": false}, "notes_on_the_results": {"notes": ["In 10²¹ V/m², Vzz comes out as +0.13 (asymmetry 0.00) at Ti. That isn't given as a value, since it changes much with the k-points.", "At Nb, a coarser mesh of k-points changes the gradient by 13%.", "By Löwdin's projections, Nb's d orbitals hold 3.16 electrons, and dxy + dx²−y² − (dxz + dyz)/2 − dz² is 0.00, with z along the axis of Vzz. These counts move charge from anions to cations, so they compare only between sites with like neighbours, and to about 0.03 electron. A positive imbalance makes Vzz more positive, but uneven p orbitals, which aren't counted, often outweigh it.", "At Ba1, Ba2, O1 and O2, a coarser mesh of k-points may change the gradient by up to a quarter, or by 0.04 × 10²¹ V/m² where it is small.", "The remaining notes are on the crystal's structure and ground state.", "The magnetic order is undecided, since the lowest states are too close to rank with confidence.", "The Ti ions lie on a symmetry axis and, by a rough count from the net moment, may have their d level partly filled, and no run started from a Jahn–Teller distortion that alternates from ion to ion. So r²SCAN+U could have missed a gap that needs such a distortion, or an order of the orbitals or charges.", "The electrons with a U may settle in several states, and this is the lowest that a search found in this cell.", "The ground state's Fermi level lies about 0.4 eV above a gap of about 2.6 eV, with 2 electrons between them for every 30 atoms.", "The crystal comes out as a metal with its U, which suits insulators: a U favours moments, and an order of charges or orbitals that would open a gap can be missed."]}, "run_times": {"this_property": ["r²SCAN+U single point with electric field gradients, 2 runs (30 atoms, spin-polarised): 28 s (243 k-points) and 30 s (144 k-points) on 16 vCPUs (AMD EPYC).", "r²SCAN+U single point (30 atoms, 243 k-points, spin-polarised): 40 s on 16 vCPUs (AMD EPYC).", "Together these used 26 vCPU-minutes."]}}